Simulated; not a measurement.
{"formula": "Ge5Si11", "space_group": "P1", "property": "effective masses", "method": {"name": "r²SCAN without spin–orbit coupling or phonons, as the bare bands' conductivity masses, averaged over each edge's carriers at 300 K", "program": "The DFT code and BoltzTraP2 26.3.1", "known_error": "In our tests against HSE06 with spin–orbit coupling, r²SCAN's mean masses were 8% off for the electrons of 12 semiconductors and 13% off for the holes of nine, which were mostly too light."}, "notes": ["A carrier's mass is the harmonic mean over directions.", "The distance to the next band is the least at one k-point, among the states within 0.1 eV of the edge.", "Coordinates of k are in the reciprocal axes of the conventional cell."], "caution": "Some of these results are doubtful; see the notes after them.", "values": {"electron_mass_mₑ": 0.28, "electron_masses_by_direction_mₑ": {"at 26° from a": 0.28, "at 47° from c": 0.28, "at 40° from b": 0.29}, "electron_density_of_states_mass_mₑ": 1.2, "effective_density_of_conduction_states_at_300_K_per_cm3": 3.2e+19, "conduction_bottom_at": "near k = (0.42, 0.59, −0.25)", "distance_to_the_next_conduction_band_eV": 0.15, "hole_mass_mₑ": 0.32, "hole_masses_by_direction_mₑ": {"at 25° from the normal to the ac plane": 0.26, "at 21° from a": 0.33, "at 7° from the normal to the ab plane": 0.39}, "hole_density_of_states_mass_mₑ": 0.79, "effective_density_of_valence_states_at_300_K_per_cm3": 1.7e+19, "valence_top_at": "Γ", "distance_to_the_next_valence_band_eV": 0.0}, "structure": {"cell": {"a": 6.746, "b": 10.303, "c": 10.304, "alpha": 81.78, "beta": 83.73, "gamma": 70.9}, "sites": [["Ge", "1a", 0, 0, 0], ["Ge", "1a", 0.0012, 0.2508, 0.2502], ["Ge", "1a", 0.0026, 0.8747, 0.3741], ["Ge", "1a", 0.3693, 0.6746, 0.7389], ["Ge", "1a", 0.3714, 0.4253, 0.4812], ["Ge", "1a", 0.3719, 0.0438, 0.6136], ["Ge", "1a", 0.4946, 0.4347, 0.6924], ["Ge", "1a", 0.5025, 0.1852, 0.4356], ["Ge", "1a", 0.8723, 0.7317, 0.5513], ["Ge", "1a", 0.8784, 0.3564, 0.674], ["Si", "1a", 0.0007, 0.6251, 0.1264], ["Si", "1a", 0.0001, 0.375, 0.8794], ["Si", "1a", 0.3711, 0.2931, 0.8656], ["Si", "1a", 0.3738, 0.547, 0.1103], ["Si", "1a", 0.3793, 0.17, 0.2312], ["Si", "1a", 0.3799, 0.7965, 0.3584], ["Si", "1a", 0.379, 0.9192, 0.9876], ["Si", "1a", 0.4967, 0.8105, 0.562], ["Si", "1a", 0.4994, 0.3132, 0.0637], ["Si", "1a", 0.4984, 0.0608, 0.8182], ["Si", "1a", 0.5018, 0.9369, 0.188], ["Si", "1a", 0.502, 0.5654, 0.3093], ["Si", "1a", 0.5016, 0.6868, 0.9424], ["Si", "1a", 0.8707, 0.2367, 0.0467], ["Si", "1a", 0.8692, 0.9836, 0.7971], ["Si", "1a", 0.8729, 0.8577, 0.1716], ["Si", "1a", 0.8732, 0.4874, 0.2966], ["Si", "1a", 0.874, 0.608, 0.9261], ["Si", "1a", 0.878, 0.1089, 0.4239], ["Si", "1a", 0.9922, 0.7503, 0.7564], ["Si", "1a", 0.9958, 0.4991, 0.4983], ["Si", "1a", 0.9956, 0.1209, 0.6269]], "relaxed_in": "r²SCAN", "starting_structure": "a calculated one from the Open Quantum Materials Database"}, "ground_state": {"method": "r²SCAN", "program": "dft", "energy_above_hull_meV_per_atom": 7, "magnetic_order": "none"}, "notes_on_the_results": {"notes": ["The conduction band comes within 0.02 eV of its bottom at a point near k = (−0.19, 0.22, 0.41) too.", "A check of the slopes at some points suggests that the interpolation makes the holes about 13% too heavy.", "The remaining notes are on the crystal's structure and ground state.", "At its size, the gap in r²SCAN is typically 20 to 40% too narrow, by our tests, and can be under half the real one."]}, "run_times": {"this_property": ["r²SCAN single point with band energies, 7 runs (32 atoms, 40 k-points): from 15 s (bands at 1 k-point) to 2.8 min (bands at 320 k-points) on 16 vCPUs (AMD EPYC), summing to 9.4 min.", "BoltzTraP2, band interpolation and Boltzmann transport (32 atoms, 6 bands, 582 irreducible k-points): 28 s on 4 vCPUs (AMD EPYC).", "Together these used 2.5 vCPU-hours."]}}